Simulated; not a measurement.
{"formula": "FeTi4(PO4)6", "space_group": "P-1", "property": "lattice thermal conductivity", "of": {"temperature_K": 300}, "method": {"name": "the phonons' Boltzmann equation with three-phonon, four-phonon and isotope scattering but none by spins, and wave-like tunnelling between branches, on forces from r²SCAN+U", "program": "The DFT code, phono3py 4.13 and FourPhonon 1.3, with our own scripts for the force constants", "known_error": "In our test of r²SCAN near 300 K on 44 crystals that are bonded in three dimensions, it lay typically 13% above single crystals' measured values and 50% above polycrystals', and one in ten was off by a factor of 2. None of those was a metal or a magnet, or held hydrogen."}, "notes": ["Those differ slightly, which adds to the error of any difference between the runs, and can by itself fail a check.", "The crystal is taken as perfectly ordered, and any mixing of its elements on one kind of site, as in a solid solution, would usually lower the conductivity, and greatly if their masses differ widely.", "The conductivity is a mean over directions, for the perfect lattice as it is at 0 K, whether or not that survives to this temperature.", "The force constants were fitted to the forces in 142 randomly displaced supercells, with Born charges found by perturbation theory with PBEsol+U, on the crystal as relaxed in that, with a U of 3.5 eV on Fe.", "The forces are those of the ferromagnetic state that was calculated, at 0 K. Heat that the spins carry is left out, and so is their scattering of phonons. That scattering would lower the lattice's part, above all where the spins are disordered. In our test at 300 K, MnF₂, MnO and MnTe, and NiO and Fe₂O₃ with a U, came out at 0.7 to 1.4 times their measured conductivities, but Cr₂O₃ at 3.4 times.", "The strongest bonds set the cubic forces' share, which says little of a loosely held atom.", "The carriers' medians are weighted by the heat that each mode carries, and that of the free path needn't be the product of the other two. These medians follow whichever modes still carry the heat, so more scattering can raise them.", "Branches are counted from the lowest at each wavevector.", "The phonons' mesh has 125 wavevectors, and a listed mode's share of the heat is that of all its equivalent wavevectors together. The modes nearest Γ also stand for the longer waves that the mesh misses, so their shares, and those of the lowest frequencies, depend on the mesh. The four-phonon rates are sampled at random, so the lifetime and share of a mode that is scattered mostly that way can be far off.", "Tunnelling between branches is in the conductivity, and is left out of the shares of the heat and of the medians.", "The grains' walls are taken to scatter every phonon. The values by axis within one grain have the bulk crystal's tunnelling.", "An element's sites are numbered in the order in which the structure lists them.", "The heat capacity and the diffusivity too are the vibrations' alone.", "Wavevectors q are in the reciprocal axes of the conventional cell.", "The remaining notes are on the crystal's structure and ground state.", "The crystal's structure is within 0.1 Å of space group R-3.", "In our tests on oxides, the gap in r²SCAN with a U missed measured ones by 0.5 eV on average, and was about as often too wide as too narrow.", "r²SCAN+U can choose the wrong magnetic order, or give one to a crystal that really has none.", "With a U, an order of the d orbitals can distort a crystal far more than it really does."], "caution": "The crystal's structure or ground state is in some doubt; see the notes after the results.", "values": {"conductivity_W_per_m_K": 2.3, "conductivity_by_axis_W_per_m_K": {"a": 2.1, "b": 2.1, "c": 2.0}, "principal_conductivities_W_per_m_K": [1.8, 2.5, 2.6], "isotopically_pure_conductivity_W_per_m_K": 2.3, "conductivity_in_100_nm_grains_W_per_m_K": 2.0, "conductivity_by_axis_within_one_100_nm_grain_W_per_m_K": {"a": 1.8, "b": 1.8, "c": 1.8}, "frequency_below_which_heat_is_carried_in_100_nm_grains_cm-1": {"50%": 75, "90%": 318}, "percent_of_heat_by_the_lowest_three_branches_in_100_nm_grains": 55, "lattice_thermal_diffusivity_mm2_per_s": 1.1, "isochoric_heat_capacity_MJ_per_m3_K": 2.12, "heat_carriers": {"median_free_path_nm": 13, "median_speed_km_per_s": 3.3, "median_lifetime_ps": 3.5, "percent_of_heat_capacity_that_carries_half_the_heat": 0.49}, "frequency_below_which_heat_is_carried_cm-1": {"50%": 70, "90%": 280}, "percent_of_heat_by_frequency_cm-1": {"0 to 50": 38, "50 to 100": 29, "100 to 150": 11, "150 to 200": 6, "200 to 250": 4, "250 to 300": 3, "300 to 350": 2, "350 to 400": 2, "400 to 450": 2, "over 450": 3}, "percent_of_heat_by_branch": {"1": 17, "2": 33, "3": 13, "4": 1, "5": 2, "6": 1, "7 to 105": 33}, "modes_that_carry_the_most_heat": [{"branch": 2, "at": "q = (1/5, 0, 0)", "equivalent_wavevectors": 2, "frequency_cm-1": 44, "speed_km_per_s": 4.5, "lifetime_ps": 17, "percent_of_heat": 6.0}, {"branch": 2, "at": "q = (0, 1/5, 0)", "equivalent_wavevectors": 2, "frequency_cm-1": 45, "speed_km_per_s": 4.5, "lifetime_ps": 16, "percent_of_heat": 5.7}, {"branch": 2, "at": "q = (0, 0, 1/5)", "equivalent_wavevectors": 2, "frequency_cm-1": 44, "speed_km_per_s": 4.5, "lifetime_ps": 14, "percent_of_heat": 4.8}, {"branch": 2, "at": "q = (0, 1/5, 1/5)", "equivalent_wavevectors": 2, "frequency_cm-1": 45, "speed_km_per_s": 3.9, "lifetime_ps": 14, "percent_of_heat": 3.5}, {"branch": 3, "at": "q = (0, 1/5, 0)", "equivalent_wavevectors": 2, "frequency_cm-1": 74, "speed_km_per_s": 6.3, "lifetime_ps": 4.4, "percent_of_heat": 3.0}, {"branch": 1, "at": "q = (1/5, 0, 1/5)", "equivalent_wavevectors": 2, "frequency_cm-1": 44, "speed_km_per_s": 3.8, "lifetime_ps": 12, "percent_of_heat": 2.8}, {"branch": 3, "at": "q = (1/5, 0, 0)", "equivalent_wavevectors": 2, "frequency_cm-1": 74, "speed_km_per_s": 6.0, "lifetime_ps": 4.0, "percent_of_heat": 2.5}, {"branch": 3, "at": "q = (0, 0, 1/5)", "equivalent_wavevectors": 2, "frequency_cm-1": 74, "speed_km_per_s": 6.2, "lifetime_ps": 3.8, "percent_of_heat": 2.5}], "heat_capacity_weighted_anharmonic_linewidth_percent_of_frequency": 3.3, "cubic_forces_at_classical_thermal_displacements_percent_of_harmonic": 13, "four_phonon_percent_of_heat_carrying_phonons_scattering": 17, "tunnelling_percent_of_conductivity": 32}, "structure": {"cell": {"a": 8.478, "b": 8.512, "c": 8.514, "alpha": 60.6, "beta": 60.71, "gamma": 60.7}, "sites": [["Fe", "1a", 0, 0, 0], ["Ti", "2i", 0.1448, 0.146, 0.1466], ["Ti", "2i", 0.3673, 0.3676, 0.3679], ["P", "2i", 0.0315, 0.7528, 0.4555], ["P", "2i", 0.2469, 0.5437, 0.9687], ["P", "2i", 0.4547, 0.0302, 0.7532], ["O", "2i", 0.0109, 0.1837, 0.3823], ["O", "2i", 0.0508, 0.9202, 0.2642], ["O", "2i", 0.0824, 0.7373, 0.9459], ["O", "2i", 0.1325, 0.301, 0.506], ["O", "2i", 0.1821, 0.383, 0.0091], ["O", "2i", 0.2219, 0.591, 0.4419], ["O", "2i", 0.2604, 0.0499, 0.9186], ["O", "2i", 0.2994, 0.5036, 0.1338], ["O", "2i", 0.3844, 0.0118, 0.1806], ["O", "2i", 0.4104, 0.5562, 0.7797], ["O", "2i", 0.4422, 0.2204, 0.5913], ["O", "2i", 0.4948, 0.867, 0.6986]], "relaxed_in": "r²SCAN+U (U = 2.5 eV on Fe and 1.4 eV on Ti)", "starting_structure": "a calculated one from the Materials Project"}, "ground_state": {"method": "r²SCAN+U", "program": "dft", "energy_above_hull_meV_per_atom": 0, "magnetic_order": "ferromagnetic", "kind_of_order_is_decided_in_this_method": false}, "notes_on_the_results": {"notes": ["The direction of the lowest principal value lies 34° from c.", "The conductivity would be 17% higher without four-phonon scattering, and unchanged in the relaxation-time approximation.", "Our own correction for the longest sound waves, which phono3py's mesh samples poorly, gives 14% of the conductivity.", "Tunnelling isn't calculated again for the mean values without four-phonon scattering, with one isotope of each element and in grains, but is held at 0.74 W/(m K).", "By the fitted force constants, the lowest optical mode at Γ is 81 cm⁻¹, with 93% of its kinetic energy on O (19% on O4 and 18% on O8); and the lowest mode of the waves that double the cell, at q = (0, 0, 1/2), is 46 cm⁻¹, with 64% of its kinetic energy on O (10% on O4), 20% on P (13% on P1) and 15% on Ti (11% on Ti1).", "A separate calculation of its harmonic spectrum, by frozen waves, found no imaginary mode at its own wavevectors.", "The remaining notes are on the crystal's structure and ground state.", "The crystal's relaxation began in space group R-3 with 35 atoms in the primitive cell, and didn't keep that symmetry.", "The magnetic order is undecided, since the lowest states are too close to rank with confidence. The spins lie 8.5 Å or more apart and hardly couple, so they would be paramagnetic at all but the lowest temperatures."]}, "run_times": {"this_property": ["Drawing of randomly displaced supercells: 10 s on 4 vCPUs (AMD EPYC).", "r²SCAN+U single point, 142 runs (spin-polarised): from 44 s (105 atoms, 2 k-points) to 12 min (175 atoms, 4 k-points) on 16 vCPUs, summing to 8.4 h.", "r²SCAN+U single point (140 atoms, 2 k-points, spin-polarised): 36 min on 16 vCPUs (AMD EPYC).", "r²SCAN+U single point, 3 runs (175 atoms, spin-polarised): from 44 min (4 k-points) to 50 min (2 k-points) on 32 vCPUs (AMD EPYC), summing to 2.3 h.", "r²SCAN+U single point, with its SCF unconverged, 3 runs (175 atoms, spin-polarised): from 17 min (2 k-points) to 29 min (4 k-points) on 16 vCPUs (AMD EPYC), summing to 65 min.", "PBEsol+U single point, 2 runs (35 atoms, 3×3×3 k-mesh, spin-polarised): 24 to 36 s each on 16 vCPUs (AMD EPYC).", "PBEsol+U search for the lowest filling of the orbitals (35 atoms, 8 k-points, spin-polarised, light settings): 4.6 min on 4 vCPUs (AMD EPYC).", "PBEsol+U relaxation, 2 runs (35 atoms, spin-polarised): 1.7 min (3×3×3 k-mesh, 11 steps) and 1.9 min (108 k-points, 2 steps) on 16 vCPUs (AMD EPYC).", "PBEsol+U single point with band energies, 2 runs (35 atoms, 108 k-points, spin-polarised): 46 s (bands at 38 k-points) and 78 s (bands at 120 k-points) on 16 vCPUs (AMD EPYC).", "PBEsol+U DFPT permittivity and Born charges with their ground state (35 atoms, 60 k-points, 96-point k-mesh for the field's response in a reduced basis, spin-polarised): 9.6 min on 16 vCPUs (AMD EPYC).", "phono3py and FourPhonon, phonon Boltzmann transport with three-phonon scattering and randomly sampled four-phonon processes, after a fit of force constants to given forces (35 atoms, 125 three-phonon q-points): 37 min on 32 vCPUs (Intel Xeon).", "Together these used 259 vCPU-hours."]}}